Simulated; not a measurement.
{"series": "Ions by the loss of hmds from In(hmds)X2, in the gas", "what_changes": "the ligand X", "about": "These values are gathered from the members' own records, and the series may have further members that aren't given here. A pair of members is compared in the methods that have both. The methods disagree on it if two put it in opposite orders, each by more than any stated margin, and it's otherwise too close to tell if one is within that margin. Signs are counted likewise. A percentage is null where the mean size is within the margin. Agreement between methods doesn't show that they're right.", "quantities": [{"quantity": "the threshold at 0 K of dissociative attachment, with the electron on what is lost, in eV", "methods_and_checks": ["A threshold is the least energy that an electron has to bring for the parts at rest, with no barrier or resonance calculated, and a negative one means that the step gives out energy. Single points in PySCF, in a triple-zeta basis with diffuse functions (quadruple zeta for CCSD(T)), on ωB97X-D3(BJ) structures, with a shared spin–orbit shift and, unless the value is vertical, zero-point energy. A member may never have been made. Each ion has the lowest form that any start reached. Other isomers weren't searched for, and may lie lower. Thresholds of attachment aren't checked against measurements."], "members": [{"member": "e⁻ + InH2(hmds) → InH2 + hmds⁻ (X = H)", "ωB97M-V": 0.92, "PBE0-D3(BJ)": 0.92, "r²SCAN-D4": 0.8, "B2GP-PLYP-D3(BJ)": 1.06}, {"member": "e⁻ + InEt2(hmds) → InEt2 + hmds⁻ (X = Et)", "ωB97M-V": 1.1, "PBE0-D3(BJ)": 1.07, "r²SCAN-D4": 0.92, "B2GP-PLYP-D3(BJ)": 1.19}, {"member": "e⁻ + InCl2(hmds) → InCl2 + hmds⁻ (X = Cl)", "ωB97M-V": 0.75, "PBE0-D3(BJ)": 0.75, "r²SCAN-D4": 0.62, "B2GP-PLYP-D3(BJ)": 0.86}], "agreement": {"margin": 0.05, "all methods": {"on_each_member's_sign": {"agree": 3, "disagree": 0}, "on_each_pair's_order": {"agree": 3, "disagree": 0}}, "PBE0-D3(BJ) against ωB97M-V": {"on_each_member's_sign": {"agree": 3, "disagree": 0}, "on_each_pair's_order": {"agree": 3, "disagree": 0}, "mean_difference": -0.01, "mean_absolute_difference_as_percent_of_the_mean_size": 1.1, "mean_absolute_difference_in_changes_between_members_as_percent_of_their_mean_size": 8.6}, "r²SCAN-D4 against ωB97M-V": {"on_each_member's_sign": {"agree": 3, "disagree": 0}, "on_each_pair's_order": {"agree": 3, "disagree": 0}, "mean_difference": -0.143, "mean_absolute_difference_as_percent_of_the_mean_size": 15.5, "mean_absolute_difference_in_changes_between_members_as_percent_of_their_mean_size": 17.1}, "B2GP-PLYP-D3(BJ) against ωB97M-V": {"on_each_member's_sign": {"agree": 3, "disagree": 0}, "on_each_pair's_order": {"agree": 3, "disagree": 0}, "mean_difference": 0.113, "mean_absolute_difference_as_percent_of_the_mean_size": 12.3, "mean_absolute_difference_in_changes_between_members_as_percent_of_their_mean_size": 14.3}}}, {"quantity": "the threshold at 0 K of dissociative ionisation, in eV", "methods_and_checks": ["A threshold is the least energy that an electron has to bring for the parts at rest, with no barrier or resonance calculated, and a negative one means that the step gives out energy. Single points in PySCF, in a triple-zeta basis with diffuse functions (quadruple zeta for CCSD(T)), on ωB97X-D3(BJ) structures, with a shared spin–orbit shift and, unless the value is vertical, zero-point energy. A member may never have been made. Each ion has the lowest form that any start reached. Other isomers weren't searched for, and may lie lower. The check that follows covers only the members that are marked as within it. On 16 measured thresholds of dissociative ionisation (of halomethanes, three hydrides and three carbonyls), ωB97M-V is off by a mean of 0.25 eV (2.1%), which passes the limit of 3% that was set beforehand, as do its trends."], "members": [{"member": "e⁻ + InH2(hmds) → InH2⁺ + hmds + 2 e⁻ (X = H)", "ωB97M-V": 10.18, "PBE0-D3(BJ)": 10.07, "r²SCAN-D4": 10.05, "B2GP-PLYP-D3(BJ)": 10.33}, {"member": "e⁻ + InEt2(hmds) → InEt2⁺ + hmds + 2 e⁻ (X = Et)", "ωB97M-V": 9.39, "PBE0-D3(BJ)": 9.15, "r²SCAN-D4": 9.1, "B2GP-PLYP-D3(BJ)": 9.44}, {"member": "e⁻ + InCl2(hmds) → InCl2⁺ + hmds + 2 e⁻ (X = Cl)", "ωB97M-V": 11.45, "PBE0-D3(BJ)": 11.33, "r²SCAN-D4": 11.3, "B2GP-PLYP-D3(BJ)": 11.62}], "agreement": {"margin": 0.05, "all methods": {"on_each_member's_sign": {"agree": 3, "disagree": 0}, "on_each_pair's_order": {"agree": 3, "disagree": 0}}, "PBE0-D3(BJ) against ωB97M-V": {"on_each_member's_sign": {"agree": 3, "disagree": 0}, "on_each_pair's_order": {"agree": 3, "disagree": 0}, "mean_difference": -0.157, "mean_absolute_difference_as_percent_of_the_mean_size": 1.5, "mean_absolute_difference_in_changes_between_members_as_percent_of_their_mean_size": 6.3}, "r²SCAN-D4 against ωB97M-V": {"on_each_member's_sign": {"agree": 3, "disagree": 0}, "on_each_pair's_order": {"agree": 3, "disagree": 0}, "mean_difference": -0.19, "mean_absolute_difference_as_percent_of_the_mean_size": 1.8, "mean_absolute_difference_in_changes_between_members_as_percent_of_their_mean_size": 7.8}, "B2GP-PLYP-D3(BJ) against ωB97M-V": {"on_each_member's_sign": {"agree": 3, "disagree": 0}, "on_each_pair's_order": {"agree": 3, "disagree": 0}, "mean_difference": 0.123, "mean_absolute_difference_as_percent_of_the_mean_size": 1.2, "mean_absolute_difference_in_changes_between_members_as_percent_of_their_mean_size": 5.8}}}, {"quantity": "the threshold at 0 K of dissociative attachment, with the electron on what remains, in eV", "methods_and_checks": ["A threshold is the least energy that an electron has to bring for the parts at rest, with no barrier or resonance calculated, and a negative one means that the step gives out energy. Single points in PySCF, in a triple-zeta basis with diffuse functions (quadruple zeta for CCSD(T)), on ωB97X-D3(BJ) structures, with a shared spin–orbit shift and, unless the value is vertical, zero-point energy. A member may never have been made. Each ion has the lowest form that any start reached. Other isomers weren't searched for, and may lie lower. Thresholds of attachment aren't checked against measurements."], "members": [{"member": "e⁻ + InH2(hmds) → InH2⁻ + hmds (X = H)", "ωB97M-V": 2.17, "PBE0-D3(BJ)": 2.04, "r²SCAN-D4": 1.94, "B2GP-PLYP-D3(BJ)": 2.36}, {"member": "e⁻ + InEt2(hmds) → InEt2⁻ + hmds (X = Et)", "ωB97M-V": 2.43, "PBE0-D3(BJ)": 2.32, "r²SCAN-D4": 2.17, "B2GP-PLYP-D3(BJ)": 2.56}, {"member": "e⁻ + InCl2(hmds) → InCl2⁻ + hmds (X = Cl)", "ωB97M-V": 0.05, "PBE0-D3(BJ)": -0.03, "r²SCAN-D4": -0.14, "B2GP-PLYP-D3(BJ)": 0.15}], "agreement": {"margin": 0.05, "all methods": {"on_each_member's_sign": {"agree": 2, "disagree": 1}, "on_each_pair's_order": {"agree": 3, "disagree": 0}}, "PBE0-D3(BJ) against ωB97M-V": {"on_each_member's_sign": {"agree": 2, "disagree": 0, "too_close_to_tell": 1}, "on_each_pair's_order": {"agree": 3, "disagree": 0}, "mean_difference": -0.107, "mean_absolute_difference_as_percent_of_the_mean_size": 6.9, "mean_absolute_difference_in_changes_between_members_as_percent_of_their_mean_size": 2.1}, "r²SCAN-D4 against ωB97M-V": {"on_each_member's_sign": {"agree": 2, "disagree": 0, "too_close_to_tell": 1}, "on_each_pair's_order": {"agree": 3, "disagree": 0}, "mean_difference": -0.227, "mean_absolute_difference_as_percent_of_the_mean_size": 14.6, "mean_absolute_difference_in_changes_between_members_as_percent_of_their_mean_size": 2.9}, "B2GP-PLYP-D3(BJ) against ωB97M-V": {"on_each_member's_sign": {"agree": 2, "disagree": 0, "too_close_to_tell": 1}, "on_each_pair's_order": {"agree": 3, "disagree": 0}, "mean_difference": 0.14, "mean_absolute_difference_as_percent_of_the_mean_size": 9.0, "mean_absolute_difference_in_changes_between_members_as_percent_of_their_mean_size": 3.8}}}]}